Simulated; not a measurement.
{"material": "amorphous SiO₂/largely crystalline HfO₂ with an oxide layer of 75% Mg and 25% Li", "family": "dipole layers between amorphous silica and largely crystalline hafnia", "design": {"dopant": "Mg", "codopant": "Li", "share": 25}, "added_cations_1e14_per_cm2": {"Li": 1.81, "Mg": 5.44}, "method": "Learned potentials made this structure. NEP89 quenched the two films, and PET-MAD relaxed them, and then, with every mass set to 25 u, melted the middle of the stack at 5000 K, held it at 3200 K for 4.5 ps, cooled it to 1400 K in 9 ps and then to 100 K, and relaxed it. r²SCAN at 500 eV (PAW, Γ point, dipole correction) then relaxed it for up to 12 steps, towards 0.12 eV/Å. Atoms tagged 0 stayed where the potentials put them, and those tagged 2 moved as one body. The undoped stacks' and crystalline oxides' values were calculated beforehand in the DFT code, with the same PAW files. A threshold shift is the vacuum step of a blank, which is the same stack with a layer of HfO₂, less this stack's.", "check_against_measurements": "This method missed its check: for six elements, differences between mean shifts were 0.32 V off, where 0.25 was allowed and predicting no change gives 0.44. That supports a large change's direction, and not its size. The other quantities are unchecked. No measured shift was compared for Li.", "limits": "There is no silicon channel, gate metal or fixed charge, and the layer was put at the interface by hand. The potentials have no explicit long-range electrostatics. PET-MAD's energies favour large dipoles more than r²SCAN's do, so it probably exaggerates differences between layers. The slab's free faces can set its gap. The melt's height is fixed by an assumed volume for each oxide, which the added thickness mostly repeats.", "note": "This is one small glass. Its step scatters from glass to glass by 0.6 to 1.2 V, depending on the layer, so only the mean of many is a prediction. A state's shares are as the DFT code divides it among the atoms, and another division would give other shares.", "zero_of_the_shifts": "The blank only adds HfO₂ to HfO₂, which should shift nothing, yet its vacuum step lies 0.26 ± 0.05 V from that of the stack with no layer, for an unknown cause. So the zero of these shifts is unsure by about that much, and those from the blank were mostly more negative than the measured ones.", "threshold_shift_of_all_cells_V": {"mean": -0.521, "standard_error": 0.086, "cells": 126, "mean_from_the_stack_with_no_layer": -0.262}, "r2SCAN": {"vacuum_step_hafnia_less_silica_eV": -2.475, "slab_gap_eV": 2.953, "highest_filled_state_shares": {"O": 0.95, "Si": 0.04, "Hf": 0.0, "Mg": 0.01, "Li": 0.0}, "lowest_empty_state_shares": {"O": 0.39, "Si": 0.0, "Hf": 0.61, "Mg": 0.0, "Li": 0.0}, "threshold_shift_V": 0.547, "largest_force_left_eV_per_angstrom": 0.079, "dopants": {"Li": {"effective_coordination_number": 3.03, "oxygen_bond_angstrom": 1.895, "share_of_its_oxygens_on_Si": 0.5, "share_of_its_oxygens_on_Hf": 0.83}, "Mg": {"effective_coordination_number": 4.03, "oxygen_bond_angstrom": 1.999, "share_of_its_oxygens_on_Si": 0.56, "share_of_its_oxygens_on_Hf": 0.5}}, "Si_O_Si_bridges": 41, "oxygens_on_one_Si": 14, "O_O_bonds": 0}, "structure_from_the_learned_potentials": {"cell_angstrom": [10.5, 10.5, 28.0], "elements": "O O O O Si O O Si Si Si O O Si O O O O Si Si O O O O O Si Si O Si O O O O O Si Si Si O Si Si Si Si O O O O O O Si O O O O O O O O O O Si Si Si O O Si O O Si O O O Si O O O O O Hf O O Hf O O O O Hf O O O O O O O Hf O Hf O Hf O O Hf O O Hf Hf Hf Hf O Hf Hf O O Hf O O Hf O O O O O O Hf Hf O Hf O O O O O Hf Hf Hf O O Hf O Hf O O Hf O O O O Mg O Li Mg O O Mg O Mg Mg Mg O Li O", "tags": "101101000001100010010001011001010111111110001101100101011110111010010001211112222122122111112211122211121112211212122121211121121212222212211222111111111111111", "positions_angstrom": [[0.598, 5.427, 10.558], [8.428, 9.501, 7.461], [0.93, 2.905, 9.815], [0.331, 6.081, 13.838], [6.46, 1.243, 5.984], [8.595, 4.852, 13.164], [7.334, 5.438, 5.701], [0.918, 10.482, 6.498], [5.293, 10.36, 8.229], [8.407, 6.592, 6.16], [3.147, 2.494, 6.067], [6.763, 3.448, 11.884], [6.147, 9.01, 10.594], [2.041, 4.934, 6.038], [6.105, 4.55, 7.951], [6.341, 0.931, 7.577], [5.323, 10.255, 9.852], [0.314, 2.493, 8.311], [7.405, 8.448, 8.156], [1.348, 10.263, 10.133], [0.814, 1.424, 7.221], [8.409, 8.034, 5.329], [5.873, 8.886, 7.768], [4.706, 5.189, 10.183], [0.693, 5.272, 6.905], [4.15, 2.731, 15.399], [5.452, 1.391, 12.295], [3.574, 0.929, 6.113], [9.287, 2.164, 8.704], [5.238, 2.726, 9.805], [3.861, 0.274, 7.588], [1.797, 1.307, 12.255], [2.281, 0.068, 5.6], [0.297, 9.404, 9.204], [0.654, 7.25, 14.922], [10.121, 4.657, 13.663], [7.078, 5.889, 11.173], [1.103, 6.719, 9.704], [8.936, 1.18, 9.969], [7.871, 4.593, 11.711], [0.727, 0.382, 11.522], [7.872, 6.982, 7.652], [10.147, 10.115, 5.55], [5.003, 0.852, 5.314], [3.517, 9.458, 12.689], [2.247, 7.363, 10.584], [0.218, 3.897, 7.57], [6.15, 2.173, 11.069], [3.124, 2.229, 14.292], [9.927, 5.966, 6.134], [1.153, 6.205, 8.133], [5.228, 7.697, 10.378], [7.592, 0.254, 5.324], [9.837, 8.232, 15.142], [3.555, 4.084, 8.078], [7.41, 1.338, 10.432], [4.939, 6.495, 12.609], [10.443, 7.89, 9.601], [0.165, 3.932, 10.861], [6.264, 4.364, 6.319], [5.46, 6.279, 11.107], [9.444, 10.245, 9.467], [9.034, 3.988, 10.744], [4.898, 4.13, 8.992], [9.878, 1.339, 11.316], [6.743, 2.852, 5.87], [3.355, 4.049, 6.452], [0.436, 3.736, 12.531], [0.94, 9.397, 7.702], [4.732, 4.597, 5.764], [8.635, 9.6, 5.852], [7.485, 8.649, 9.749], [4.571, 9.575, 20.87], [8.458, 9.646, 17.016], [0.421, 9.815, 17.296], [8.611, 4.235, 18.998], [9.797, 4.092, 17.063], [7.34, 0.828, 22.63], [2.042, 9.573, 20.664], [0.8, 2.575, 22.252], [7.34, 7.831, 22.642], [6.13, 4.078, 18.438], [7.34, 4.324, 22.636], [4.897, 4.329, 22.678], [5.023, 8.53, 13.453], [4.896, 7.823, 22.681], [4.576, 2.577, 20.865], [8.239, 7.81, 18.922], [6.078, 0.956, 18.192], [0.429, 2.228, 17.368], [3.249, 4.362, 19.028], [3.198, 9.552, 16.837], [6.045, 2.576, 22.259], [9.818, 9.574, 20.873], [4.51, 4.662, 17.405], [3.152, 6.104, 17.054], [7.317, 2.444, 18.556], [4.898, 0.828, 22.681], [7.291, 6.084, 20.681], [6.044, 9.575, 22.262], [10.33, 3.83, 15.054], [3.209, 7.854, 18.965], [9.599, 0.809, 16.347], [0.795, 6.076, 22.255], [2.03, 2.668, 18.463], [1.996, 9.522, 18.491], [8.55, 0.853, 19.082], [3.457, 7.825, 21.15], [6.04, 6.076, 22.262], [0.793, 4.494, 18.351], [0.489, 0.653, 14.93], [8.704, 7.827, 21.163], [5.464, 1.842, 15.537], [7.29, 9.577, 20.677], [7.384, 5.886, 18.544], [4.574, 6.077, 20.862], [10.152, 4.329, 22.683], [8.438, 2.588, 16.868], [2.093, 7.828, 22.628], [5.743, 9.007, 17.582], [9.82, 6.079, 20.869], [1.799, 6.231, 18.525], [7.234, 9.762, 18.574], [2.768, 0.848, 18.988], [3.46, 4.326, 21.147], [6.468, 9.191, 12.158], [3.417, 2.793, 16.945], [2.047, 2.578, 20.664], [8.763, 5.959, 17.07], [2.093, 4.322, 22.621], [4.338, 7.815, 16.878], [3.462, 0.826, 21.147], [8.708, 4.328, 21.162], [10.153, 0.827, 22.681], [9.823, 2.579, 20.869], [0.798, 9.573, 22.254], [0.586, 7.804, 18.802], [8.71, 0.827, 21.159], [2.093, 0.823, 22.618], [5.681, 6.369, 17.639], [9.709, 8.02, 17.268], [2.044, 6.082, 20.668], [10.151, 7.824, 22.686], [7.295, 2.581, 20.675], [0.731, 6.694, 16.486], [1.186, 2.193, 13.906], [5.474, 9.899, 14.771], [4.638, 5.688, 14.199], [3.62, 0.906, 12.739], [8.404, 0.61, 14.71], [1.872, 8.076, 14.349], [5.088, 0.176, 16.564], [4.764, 7.314, 15.084], [9.711, 9.858, 13.917], [1.973, 8.337, 12.265], [6.55, 0.886, 14.087], [4.619, 4.297, 15.404], [1.872, 9.799, 15.339], [0.319, 9.565, 12.379]]}, "structure_after_r2SCAN": {"cell_angstrom": [10.5, 10.5, 28.0], "elements": "O O O O Si O O Si Si Si O O Si O O O O Si Si O O O O O Si Si O Si O O O O O Si Si Si O Si Si Si Si O O O O O O Si O O O O O O O O O O Si Si Si O O Si O O Si O O O Si O O O O O Hf O O Hf O O O O Hf O O O O O O O Hf O Hf O Hf O O Hf O O Hf Hf Hf Hf O Hf Hf O O Hf O O Hf O O O O O O Hf Hf O Hf O O O O O Hf Hf Hf O O Hf O Hf O O Hf O O O O Mg O Li Mg O O Mg O Mg Mg Mg O Li O", "tags": "101101000001100010010001011001010111111110001101100101011110111010010001211112222122122111112211122211121112211212122121211121121212222212211222111111111111111", "positions_angstrom": [[0.661, 5.445, 10.56], [8.428, 9.501, 7.461], [0.959, 2.896, 9.794], [0.379, 6.092, 13.7], [6.46, 1.243, 5.984], [8.615, 4.94, 13.028], [7.334, 5.438, 5.701], [0.918, 10.482, 6.498], [5.293, 10.36, 8.229], [8.407, 6.592, 6.16], [3.147, 2.494, 6.067], [6.804, 3.491, 11.809], [6.169, 9.048, 10.578], [2.041, 4.934, 6.038], [6.105, 4.55, 7.951], [6.341, 0.931, 7.577], [5.331, 10.282, 9.852], [0.314, 2.493, 8.311], [7.405, 8.448, 8.156], [1.36, 10.291, 10.068], [0.814, 1.424, 7.221], [8.409, 8.034, 5.329], [5.873, 8.886, 7.768], [4.7, 5.213, 10.157], [0.693, 5.272, 6.905], [4.132, 2.711, 15.253], [5.465, 1.427, 12.261], [3.574, 0.929, 6.113], [9.287, 2.164, 8.704], [5.231, 2.733, 9.799], [3.861, 0.274, 7.588], [1.804, 1.316, 12.157], [2.281, 0.068, 5.6], [0.296, 9.402, 9.188], [0.66, 7.264, 14.783], [10.123, 4.691, 13.545], [7.126, 5.911, 10.986], [1.136, 6.734, 9.684], [8.936, 1.177, 9.954], [7.906, 4.633, 11.579], [0.732, 0.386, 11.452], [7.872, 6.982, 7.652], [10.147, 10.115, 5.55], [5.003, 0.852, 5.314], [3.556, 9.473, 12.624], [2.306, 7.388, 10.52], [0.218, 3.897, 7.57], [6.174, 2.2, 11.038], [3.102, 2.243, 14.144], [9.927, 5.966, 6.134], [1.153, 6.205, 8.133], [5.242, 7.743, 10.353], [7.592, 0.254, 5.324], [9.828, 8.228, 14.971], [3.555, 4.084, 8.078], [7.414, 1.338, 10.417], [5.065, 6.484, 12.537], [10.461, 7.893, 9.617], [0.197, 3.953, 10.794], [6.264, 4.364, 6.319], [5.515, 6.301, 11.015], [9.445, 10.238, 9.471], [9.072, 4.016, 10.636], [4.898, 4.13, 8.992], [9.872, 1.333, 11.306], [6.743, 2.852, 5.87], [3.355, 4.049, 6.452], [0.432, 3.728, 12.458], [0.94, 9.397, 7.702], [4.732, 4.597, 5.764], [8.635, 9.6, 5.852], [7.504, 8.67, 9.746], [4.497, 9.577, 20.674], [8.379, 9.626, 16.823], [0.342, 9.825, 17.139], [8.554, 4.234, 18.816], [9.736, 4.09, 16.92], [7.266, 0.831, 22.433], [1.968, 9.575, 20.468], [0.726, 2.577, 22.056], [7.265, 7.833, 22.445], [6.088, 4.085, 18.242], [7.265, 4.326, 22.44], [4.822, 4.331, 22.482], [5.041, 8.494, 13.375], [4.822, 7.825, 22.485], [4.501, 2.579, 20.669], [8.187, 7.809, 18.745], [6.02, 0.954, 18.035], [0.372, 2.238, 17.203], [3.2, 4.362, 18.842], [3.125, 9.558, 16.649], [5.97, 2.578, 22.062], [9.744, 9.577, 20.676], [4.461, 4.68, 17.229], [3.104, 6.106, 16.865], [7.254, 2.439, 18.357], [4.824, 0.83, 22.485], [7.217, 6.086, 20.484], [5.969, 9.577, 22.066], [10.283, 3.868, 14.937], [3.136, 7.856, 18.775], [9.55, 0.809, 16.176], [0.72, 6.078, 22.058], [1.977, 2.679, 18.273], [1.933, 9.53, 18.293], [8.494, 0.86, 18.893], [3.382, 7.827, 20.953], [5.965, 6.078, 22.066], [0.745, 4.497, 18.187], [0.446, 0.665, 14.776], [8.63, 7.829, 20.967], [5.404, 1.773, 15.407], [7.215, 9.579, 20.48], [7.323, 5.892, 18.345], [4.499, 6.08, 20.666], [10.078, 4.331, 22.487], [8.382, 2.587, 16.689], [2.019, 7.831, 22.432], [5.633, 8.999, 17.52], [9.746, 6.081, 20.672], [1.735, 6.242, 18.318], [7.178, 9.754, 18.387], [2.714, 0.851, 18.8], [3.385, 4.329, 20.95], [6.504, 9.236, 12.142], [3.358, 2.802, 16.767], [1.972, 2.58, 20.468], [8.701, 5.961, 16.888], [2.019, 4.324, 22.425], [4.282, 7.82, 16.689], [3.387, 0.828, 20.951], [8.633, 4.33, 20.965], [10.079, 0.829, 22.485], [9.748, 2.581, 20.673], [0.724, 9.575, 22.057], [0.515, 7.808, 18.63], [8.636, 0.829, 20.962], [2.019, 0.826, 22.421], [5.621, 6.378, 17.472], [9.648, 8.024, 17.093], [1.969, 6.084, 20.472], [10.076, 7.826, 22.489], [7.221, 2.583, 20.478], [0.697, 6.7, 16.346], [1.17, 2.207, 13.775], [5.506, 9.787, 14.758], [4.738, 5.62, 14.057], [3.624, 0.927, 12.583], [8.361, 0.592, 14.563], [1.901, 8.085, 14.256], [4.991, 0.157, 16.464], [4.746, 7.223, 14.948], [9.64, 9.844, 13.74], [2.005, 8.361, 12.17], [6.505, 0.805, 13.986], [4.658, 4.255, 15.258], [1.87, 9.839, 15.106], [0.352, 9.554, 12.293]]}, "run_times": ["melt and quench of 2 cells with the learned potential PET-MAD, 64 runs (159 atoms): 2,486 to 4,878 s each on 4 vCPUs (AMD EPYC, Intel Xeon).", "r²SCAN relaxation, 127 runs (159 atoms): 87 to 1,360 s each on 16 vCPUs (AMD EPYC, Intel Xeon).", "HSE06 single point, 4 runs (159 atoms): 569 to 758 s each on 16 vCPUs (Intel Xeon)."]}